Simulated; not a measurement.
{"formula": "HgCdTe2", "space_group": "P-4m2", "property": "point defect", "of": {"defect": "In on Cd's site"}, "method": {"name": "r²SCAN+rVV10 supercell at one k-point, searched from several starting structures in PBEsol, corrected for its size, and set against HSE06's band edges", "program": "VASP 6.6.1, with our DFT code for the band edges and the permittivity, and pydefect 0.10.1 for the correction", "known_error": "Twenty donors' levels were 0.15 eV from measured ones on average, but the seven deeper than 0.1 eV were 0.4 off and the worst 1.4; formation energies were 0.5 eV off for Schottky and Frenkel pairs, nearly all in halides, and a like calculation of neutral oxygen vacancies was 0.8 eV off."}, "notes": ["The remaining notes are on the crystal's structure and ground state.", "The ground state's two gaps alone don't show whether spin–orbit coupling has inverted the bands.", "With spin–orbit coupling a gap in r²SCAN+rVV10 is usually too narrow, unless the bands are inverted, so it needn't be nearer the real one than the gap without."], "caution": "Some of these results are doubtful; see the notes after them.", "structure": {"cell": {"a": 4.615, "c": 6.511}, "sites": [["Hg", "1a", 0, 0, 0], ["Cd", "1c", 0.5, 0.5, 0.5], ["Te", "2g", 0, 0.5, 0.2511]], "relaxed_in": "r²SCAN+rVV10", "starting_structure": "an ordered model of a disordered alloy, made by putting other elements into a structure from the Materials Project or the Crystallography Open Database and relaxing it with the learned potential PET-OMat"}, "values": {"host_band_gap_eV": 0.72, "stable_charges": [1, 0], "transition_levels": [{"charges": "+1/0", "above_valence_band_eV": 0.72, "below_conduction_band_eV": 0.0, "kind": "shallow donor"}], "formation_energy_with_fermi_level_at_valence_band_top_eV": {"+1": -0.51, "0": 0.21}, "formation_energy_with_fermi_level_in_mid_gap_eV": -0.15, "growth_for_these_energies": {"favours_the_defect": "most", "chemical_potentials_from_elements_at_0_K_eV": {"In": -0.71, "Cd": -0.71}, "in_equilibrium_with": ["the phases into which the crystal would decompose, in its place", "elemental Hg", "solid CdTe from the Materials Project", "solid Hg₅In₂Te₈ from the Materials Project"]}}, "ground_state": {"method": "r²SCAN+rVV10", "program": "our DFT code", "energy_above_hull_meV_per_atom": 5, "magnetic_order": "none"}, "notes_on_the_results": {"notes": ["Charges from +1 to −1 were calculated, in a supercell of 48 atoms whose images lie 12.2 Å apart. There, at one mean-value k-point, away from Γ, VASP relaxed eight defect structures with PBEsol, and then, with r²SCAN+rVV10, the best at each charge that the defect held. A relaxation stops, often at its first step in the second functional, once it is predicted to gain under 4 meV more in the first or 8 meV in the second, and that gain is counted. One that runs out of steps may have up to 50 meV left. The size correction (after Kumagai and Oba) uses a static permittivity of 15.3 to 17.5 by axis. Across a direct gap of only 0.34 eV that permittivity may be too large, and so the correction too small.", "Aligned by the mean electrostatic potential, HSE06's valence-band top lies 0.21 eV below r²SCAN+rVV10's, and its conduction-band bottom 0.22 eV above r²SCAN+rVV10's, whose gap is 0.29 eV with the supercell's settings. These values leave out spin–orbit coupling, which narrows the ground state's gap by 0.24 eV. Unless it is said below, a deep level stays put while those edges move, so its depth changes by that edge's shift.", "The level (+1/0) is shallow: no deeper state of its electron was found by a search that began in PBEsol, and a hydrogen-like model with a calculated band mass of 0.063 free-electron masses binds it by under 0.01 eV.", "At a charge of +1, it has 4 Te at 2.83 Å, where Cd had 4 Te at 2.82 Å.", "These energies put the crystal 5 meV per atom above its competing phases of other formulas, which is within the functional's error, so it is taken as level with them, which narrows the chemical potentials' range or fixes them.", "With the Fermi level at the valence-band top, the formation energy is 2.92 eV at a charge of −1. By these runs that charge is never stable, and in a larger cell the defect may not keep it.", "With the Fermi level less than 0.51 eV above the valence-band top its energy is below zero, so it would form until it had pushed the Fermi level back.", "A DX centre isn't ruled out, since the search has missed that deep state of charge −1 in other such donors. With so narrow a gap in r²SCAN the bands are far from parabolic, so the band mass is rough, and so is a shallow level's depth. Only the nearest neighbours are listed, so longer bonds may be left out.", "Another form of this crystal is 1 meV per atom lower, so this one may be unstable to a distortion that this supercell can't hold.", "The remaining notes are on the crystal's structure and ground state.", "In r²SCAN+rVV10, a gap as narrow as this crystal's is often half the real one, or less."]}, "run_times": {"this_property": ["Our DFT code, r²SCAN single point, 2 runs (4 atoms): 6 s (64 k-points) and 9 s (256 k-points) on 4 vCPUs (AMD EPYC).", "Our DFT code, r²SCAN single point with band energies, 4 runs (4 atoms): from 7 s (150 k-points, bands at 3 k-points) to 12 s (150 k-points, bands at 90 k-points) on 4 vCPUs (AMD EPYC), summing to 34 s.", "Our DFT code, HSE06 single point (4 atoms, 108 k-points): 16 s on 16 vCPUs (AMD EPYC).", "Our DFT code, r²SCAN DFPT Γ-point phonons, permittivity and Born charges with their ground state (4 atoms, 256 k-points, 1,372-point k-mesh for the density and further k-points of its own for the field's response): 25 s on 16 vCPUs (AMD EPYC).", "pydefect, finite-size charge corrections, 8 runs: 2 to 3 s each on 4 vCPUs (AMD EPYC), summing to 18 s.", "Its runs, timed or not, include those on the perfect crystal, and any on an element, but not those behind its hull of competing phases."]}}